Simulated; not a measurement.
{"formula": "Al6Am4O12Te", "space_group": "I-43m", "property": "electric field gradients and quadrupole couplings", "method": {"name": "r²SCAN", "program": "dft", "known_error": "In our tests on 74 crystals, none a known magnet or with a U, 83 quadrupole couplings lay typically 10% from the measured ones, but small ones can be far off, and in four salts with nearly degenerate d orbitals Fe's Mössbauer splittings were mostly 1.6 to 3 times too large."}, "notes": ["The gradients are for atoms at rest. Vzz is the tensor's principal value of largest size. A coupling is the size of eQVzz/h, for the isotope's tabulated quadrupole moment Q (Stone, IAEA, INDC(NDS)-0833, 2021).", "Spin–orbit coupling is left out, which can move the gradients at and beside Am and Te. In our tests it moved some heavy elements' by next to nothing, and Bi's in Bi₂Se₃ by over half.", "The gradients are those of the magnetic state, whose order, uneven filling of the orbitals or slight distortion can give a site a gradient or an asymmetry that the structure's symmetry forbids. Where it makes a site's atoms differ, the largest is given. An NQR line leaves out the hyperfine field of that order, which would split it.", "The remaining notes are on the crystal's structure and ground state.", "Nearly all the compounds of Am from which the hull is built are copies of like elements' compounds, so a missing competing phase is likelier than usual.", "A partly filled 5f shell has several states in r²SCAN, and a calculation can end in one that is up to 0.1 eV per atom above the lowest, with another gap and another ranking of the magnetic orders. In our tests against measurement, r²SCAN bound trivalent americium too weakly, by about 0.8 eV for each Am atom, and tetravalent by 0.4. So it can make americium divalent where it really isn't.", "The ground state's moments on americium are the spins alone, without the orbital moments that spin–orbit coupling brings. In trivalent americium, the usual kind, the orbital moment cancels the spin, so americium may really have no moment.", "r²SCAN puts the filled 5f levels of americium too high and the empty ones too low, so the real gap may be much wider than r²SCAN's, as it was by 1.5 to 2 eV in our tests of three dioxides.", "With spin–orbit coupling a gap in r²SCAN is usually too narrow, so it needn't be nearer the real one than the gap without.", "r²SCAN can choose the wrong magnetic order, or give one to a crystal that really has none."], "caution": "The crystal's structure or ground state is in some doubt; see the notes after the results.", "structure": {"cell": {"a": 9.359}, "sites": [["Al", "12d", 0.25, 0.5, 0], ["Am", "8c", 0.1976, 0.1976, 0.1976], ["O", "24g", 0.152, 0.152, 0.4525], ["Te", "2a", 0, 0, 0]], "relaxed_in": "r²SCAN", "starting_structure": "a guess, made by putting other elements into another crystal's structure, with its cell estimated from like compounds, by learned potentials and a fit to DFT's volumes"}, "values": {"sites": {"Al": {"Vzz_1e21_V_per_m2": 0.93, "asymmetry": 0.0, "Vzz_axis": "along ⟨100⟩", "isotope": "27Al", "quadrupole_coupling_size_MHz": 3.31, "highest_NQR_line_MHz": 0.992}, "Am": {"Vzz_1e21_V_per_m2": null}, "O": {"Vzz_1e21_V_per_m2": 2.38, "asymmetry": 0.25, "isotope": "17O", "quadrupole_coupling_size_MHz": 1.48, "highest_NQR_line_MHz": 0.437}, "Te": {"Vzz_1e21_V_per_m2": 0.0}}}, "ground_state": {"method": "r²SCAN", "program": "dft", "energy_above_hull_meV_per_atom": 1, "magnetic_order": "ferromagnetic", "kind_of_order_is_decided_in_this_method": false}, "notes_on_the_results": {"notes": ["In 10²¹ V/m², Vzz comes out as +22.7 (asymmetry 0.00) at Am. That isn't given as a value, since the f shell may be partly filled, and this calculation can't be relied on for which of its orbitals are filled.", "Among the atoms of Al, Vzz lies along 3 different directions.", "By Löwdin's projections, Al's p orbital along the axis of Vzz holds 0.38 electrons, and the two across it 0.41 each on average. These counts move charge from anions to cations, so they compare only between sites with like neighbours, and to about 0.03 electron. In our tests an imbalance of under 0.2 electron followed the gradient poorly.", "The remaining notes are on the crystal's structure and ground state.", "The magnetic order is undecided, since the lowest states are too close to rank with confidence.", "The gap depends on the order: in r²SCAN and on the same k-points, another state, with opposed spins and no net moment, has a gap that is 0.25 eV wider."]}, "run_times": {"this_property": ["r²SCAN single point with electric field gradients (23 atoms, 128 k-points, spin-polarised): 42 s on 16 vCPUs (Intel Xeon).", "r²SCAN single point (23 atoms, 128 k-points, spin-polarised): 54 s on 16 vCPUs (Intel Xeon).", "Together these used 26 vCPU-minutes."]}}